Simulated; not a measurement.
{"formula": "Rb2Pu3O8(SeO3)2", "space_group": "P-1", "property": "orbital make-up of the electronic states", "method": {"name": "r²SCAN+U (U = 1 eV on Pu), with Löwdin's projections of the states", "program": "dft", "known_error": "We haven't tested it with a U on an f shell, and without a U another choice of orbitals often changes a share by 10 to 60% of itself, and typically moves a centre by 0.1 eV, or by 0.3 for an early metal's d and 0.7 for a metal's p."}, "notes": ["The DFT code projects the states on free atoms' orbitals, made orthogonal by Löwdin's method, and our own script averages over energy, so counts and shares are approximate.", "A shell's centre is the mean energy of the middle 80% of its filled states, over all its element's atoms, and its marks are the means around their 10% and 90% points. Its count includes its share of the bonds, so a formally empty shell has one too.", "What a shell has below the lowest energy that is counted, as in the 2s bands of N, O and F, is left out, so its count can be short.", "Energies are from the valence-band top, and states are counted down to −12 eV, or −17 for Rb 4p. A shell may have gaps between its marks, so its centre is a mean and needn't be a level. Weight in a distant band can pull a mark far out, and the centre too.", "The U lowers the filled states of the shell that it acts on and raises the empty ones, so these figures depend on its size.", "In reality the 5f states of Pu are much changed by spin–orbit coupling and by correlation, which are left out, so their figures are only a rough guide.", "The shares of the highest filled and the lowest empty state are means over any states that are degenerate with them. Those within 0.3 eV can differ, since a flatter band nearby can outweigh that state.", "The rest of the states lies in shells that aren't named, such as most elements' outer s, or in no orbital, as between the atoms. Most metals' empty p shells aren't projected on, so their neighbours' counts and shares take in part of that weight.", "The d shell of Pu is wide enough to take in part of the neighbours' states, so its weight in the filled states can be too high.", "These states are calculated without spin–orbit coupling, which would split Rb 4p and Se 4p.", "The remaining notes are on the crystal's structure and ground state.", "r²SCAN+U can choose the wrong magnetic order, or give one to a crystal that really has none."], "caution": "The crystal's structure or ground state is in some doubt; see the notes after the results.", "values": {"filled_shells": {"Rb 4p": {"electrons_per_atom": 6.0, "centre_eV": -9.0, "lower_mark_eV": -9.1, "upper_mark_eV": -8.9}, "Pu 6d": {"electrons_per_atom": 1.6, "centre_eV": -3.71, "lower_mark_eV": -5.8, "upper_mark_eV": -2.1}, "Pu 5f": {"electrons_per_atom": 4.8, "centre_eV": -2.04, "lower_mark_eV": -3.3, "upper_mark_eV": -0.6}, "Se 4p": {"electrons_per_atom": 2.1, "centre_eV": -4.87, "lower_mark_eV": -6.2, "upper_mark_eV": -1.3}, "O 2p": {"electrons_per_atom": 4.5, "centre_eV": -2.73, "lower_mark_eV": -5.1, "upper_mark_eV": -0.8}}, "shares_within_0.3_eV_of_the_valence_band_top_percent": {"O 2p": 57, "Pu 5f": 36, "Se 4p": 1, "Pu 6d": 1, "the rest": 4}, "shares_within_0.3_eV_of_the_conduction_band_bottom_percent": {"Pu 5f": 90, "O 2p": 7, "the rest": 2}, "shares_of_the_highest_filled_state_percent": {"O 2p": 65, "Pu 5f": 26, "Se 4p": 3, "the rest": 6}, "shares_of_the_lowest_empty_state_percent": {"Pu 5f": 94, "O 2p": 4, "the rest": 1}, "other_spins_edge_below_the_valence_band_top_eV": 0.27, "other_spins_edge_above_the_conduction_band_bottom_eV": 0.47, "top_and_bottom_have_opposite_spins": false}, "structure": {"cell": {"a": 6.946, "b": 7.169, "c": 8.443, "alpha": 108.33, "beta": 100.32, "gamma": 101.84}, "sites": [["Rb", "2i", 0.2811, 0.6429, 0.1772], ["Pu", "1a", 0, 0, 0], ["Pu", "2i", 0.4063, 0.8093, 0.7775], ["Se", "2i", 0.1495, 0.3136, 0.4337], ["O", "2i", 0.0396, 0.7091, 0.7389], ["O", "2i", 0.0694, 0.2044, 0.9266], ["O", "2i", 0.2824, 0.561, 0.4905], ["O", "2i", 0.3123, 0.9645, 0.0159], ["O", "2i", 0.2763, 0.178, 0.3089], ["O", "2i", 0.3741, -0.0003, 0.6928], ["O", "2i", 0.4313, 0.6107, 0.8552]], "relaxed_in": "r²SCAN+U (U = 1 eV on Pu)", "starting_structure": "a guess, made by putting other elements into another crystal's structure, and relaxing or resizing it with learned potentials"}, "ground_state": {"method": "r²SCAN+U", "program": "dft", "energy_above_hull_meV_per_atom": 42, "magnetic_order": "ferromagnetic", "kind_of_order_is_decided_in_this_method": false}, "notes_on_the_results": {"notes": ["The highest energy at which Rb 4p holds most of the states is −8.92 eV, and the next band begins 2.85 eV above that.", "The remaining notes are on the crystal's structure and ground state.", "The crystal's relaxation moved far from the starting structure.", "The ground state's moments on plutonium are the spins alone, without the orbital moments that spin–orbit coupling brings. The real moments on plutonium, and their order, may be quite different, or they may vanish.", "The magnetic order is undecided, since the lowest states are too close to rank with confidence.", "The electrons with a U may settle in several states, and this is the lowest that a search found in this cell."]}, "run_times": {"this_property": ["r²SCAN+U single point with density of states (21 atoms, 4×4×4 k-mesh, 567-point k-mesh for the density of states, spin-polarised): 5.7 min on 16 vCPUs (Intel Xeon)."]}}